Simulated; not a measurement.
{"formula": "Mg2Al2Te2Se3", "space_group": "P-3m1", "property": "quasiparticle band gap", "method": {"name": "G₀W₀ from r²SCAN, without phonons or spin–orbit coupling, but for the values that name the coupling", "program": "dft", "known_error": "In our tests on 16 semiconductors with heavy atoms, none an oxide, G₀W₀ from r²SCAN missed the measured band gap by 0.2 eV on average without spin–orbit coupling, and by 0.13 with it."}, "notes": ["For the gap with spin–orbit coupling, each band edge is moved as the coupling moves it in r²SCAN.", "Excitons absorb light below this gap: by some tens of meV in a covalent semiconductor, by up to several tenths of an eV in an oxide, and by 1 to 4 eV where molecular ions or separate groups, such as NO₂⁻ or VO₄³⁻, hold them.", "The DFT code gives the quasiparticle levels, and our own scripts extrapolate them in plane waves and k-points and interpolate them onto a denser mesh of k-points."], "values": {"band_gap_eV": 3.24, "gap_type": "indirect", "valence_top_at": "Γ", "conduction_bottom_at": "M", "least_direct_gap_eV": 3.63, "least_direct_gap_at": "M", "numerical_error_eV": 0.06, "quasiparticle_weight_at_valence_top": 0.78, "quasiparticle_weight_at_conduction_bottom": 0.8, "gap_between_the_same_states_in_r²SCAN_eV": 2.23, "gap_between_the_same_states_with_bare_exchange_eV": 8.1, "band_gap_with_spin_orbit_eV": 3.09, "least_direct_gap_with_spin_orbit_eV": 3.6}, "structure": {"cell": {"a": 4.038, "c": 16.566}, "sites": [["Mg", "2d", "1/3", "2/3", 0.0943], ["Al", "2d", "1/3", "2/3", 0.6854], ["Te", "2d", "1/3", "2/3", 0.3907], ["Se", "1a", 0, 0, 0], ["Se", "2d", "1/3", "2/3", 0.8241]], "relaxed_in": "r²SCAN+rVV10", "starting_structure": "a calculated one, made by putting other elements into a structure from the Materials Project or the Crystallography Open Database and relaxing it with the learned potential PET-OMat"}, "ground_state": {"method": "r²SCAN+rVV10", "program": "dft", "energy_above_hull_meV_per_atom": 3, "band_gap_eV": 2.2, "band_gap_with_spin_orbit_eV": 2.05, "magnetic_order": "none"}, "notes_on_the_results": {"notes": ["G₀W₀ starts from r²SCAN without rVV10, whose gap on this structure is 2.23 eV.", "On 36 k-points, with the screening and the empty bands cut off at 100 eV, G₀W₀'s gap is an unconverged 3.01 eV. Extrapolating the mesh, from 16 and 36 points, changes that by +0.01 eV. Extrapolating the basis, by runs with harder PAW files and cutoffs of up to 260 eV on a coarser mesh, and by a remainder that is fitted to higher cutoffs in small cells, changes it by +0.22 eV. The numerical error is about ±0.06 eV, mostly from the basis."]}, "run_times": {"this_property": ["G₀W₀@r²SCAN quasiparticle energies with their ground state, 4 runs (9 atoms): from 12 s (4 k-points, 584 bands, 100 eV screening cutoff) to 59 s (4 k-points, 1,187 bands, 165 eV screening cutoff) on 4 vCPUs (Intel Xeon), summing to 2.2 min.", "G₀W₀@r²SCAN quasiparticle energies with their ground state, 2 runs (9 atoms): 15 s (36 k-points, 584 bands, 100 eV screening cutoff) and 74 s (4 k-points, 2,288 bands, 260 eV screening cutoff) on 16 vCPUs.", "r²SCAN+rVV10 single point with band energies (9 atoms, 72 k-points, bands at 7 k-points): 12 s on 4 vCPUs (Intel Xeon).", "r²SCAN single point, 2 runs (9 atoms): 10 s (225 k-points) and 18 s (72 k-points) on 4 vCPUs (Intel Xeon).", "r²SCAN single point with band energies, 2 runs (9 atoms, 72 k-points): 10 s (bands at 11 k-points) and 12 s (bands at 60 k-points) on 4 vCPUs (Intel Xeon 6975P-C).", "r²SCAN+SOC single point with band energies (9 atoms, 72 k-points, with a search for the band edges over many further k-points): 6 s on 16 vCPUs (AMD EPYC).", "Together these used 38 vCPU-minutes."]}}